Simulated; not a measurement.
{"formula": "Cs3KCa2F9", "space_group": "P-3m1", "property": "orbital make-up of the electronic states", "method": {"name": "r²SCAN, with Löwdin's projections of the states", "program": "our DFT code", "known_error": "In our tests on 61 crystals, our DFT code and VASP agreed within 0.05 eV on a centre and 1 point on a share nine times in ten, but another choice of orbitals often changes a share by 10 to 60% of itself, and typically moves a centre by 0.1 eV, or by 0.3 for an early metal's d and 0.7 for a metal's p."}, "notes": ["Our DFT code projects the states on free atoms' orbitals, made orthogonal by Löwdin's method, and our own script averages over energy, so counts and shares are approximate.", "A shell's centre is the mean energy of the middle 80% of its filled states, over all its element's atoms, and its marks are the means around their 10% and 90% points. Its count includes its share of the bonds, so a formally empty shell has one too.", "What a shell has below the lowest energy that is counted, as in the 2s bands of N, O and F, is left out, so its count can be short.", "Energies are from the Fermi level, and states are counted down to −12 eV, or −17 for Cs 5p and K 3p. A shell may have gaps between its marks, so its centre is a mean and needn't be a level. Weight in a distant band can pull a mark far out, and the centre too.", "Densities of states are of both spins, and are converged to about 5%, except beside narrow peaks and in dips. Those at the Fermi level are averaged over about 0.1 eV, so beside a steep edge they take in its tail.", "The empty d shells of Cs and K aren't projected on, though those of Ca, Sr and Ba are. So the other atoms' figures take in part of that weight, and can read up to about a fifth higher than they would beside one of those three.", "The rest of the states lies in shells that aren't named, such as most elements' outer s, or in no orbital, as between the atoms. Most metals' empty p shells aren't projected on, so their neighbours' counts and shares take in part of that weight.", "The empty d shell of Ca is projected on for the shares, and not for the counts.", "The d shell of Ca is wide enough to take in part of the neighbours' states, so its weight at the Fermi level can be too high.", "These states are calculated without spin–orbit coupling, which would split Cs 5p.", "The remaining notes are on the crystal's structure and ground state.", "r²SCAN can give a metal moments that are too large, or that the real one lacks, and can choose the wrong order."], "caution": "The crystal's structure or ground state is in some doubt; see the notes after the results.", "structure": {"cell": {"a": 6.543, "c": 8.182}, "sites": [["Cs", "1a", 0, 0, 0], ["Cs", "2d", "1/3", "2/3", 0.3468], ["K", "1b", 0, 0, 0.5], ["Ca", "2d", "1/3", "2/3", 0.8533], ["F", "3e", 0.5, 0, 0], ["F", "6i", 0.1792, 0.8208, 0.6847]], "relaxed_in": "r²SCAN", "starting_structure": "a calculated one from the Alexandria database"}, "values": {"filled_shells": {"Cs 5p": {"electrons_per_atom": 5.9, "centre_eV": -4.59, "lower_mark_eV": -4.8, "upper_mark_eV": -4.1}, "K 3p": {"electrons_per_atom": 6.0, "centre_eV": -8.87, "lower_mark_eV": -8.9, "upper_mark_eV": -8.8}, "F 2p": {"electrons_per_atom": 5.7, "centre_eV": -0.68, "lower_mark_eV": -1.3, "upper_mark_eV": -0.2}}, "states_at_the_fermi_level_per_eV_per_atom": 0.99, "mean_states_per_eV_per_atom_in_ranges_from_the_fermi_level": {"−1.5 to 0 eV": 2.34, "−0.3 to 0 eV": 1.62, "0 to 0.3 eV": 0.22, "0 to 1.5 eV": 0.045}, "shares_at_the_fermi_level_percent": {"F 2p": 98, "the rest": 2}, "states_at_the_fermi_level_per_eV_per_atom_of_its_element": {"Ca 3d": 0.01, "F 2p": 1.62}}, "ground_state": {"method": "r²SCAN", "program": "our DFT code", "energy_above_hull_meV_per_atom": 60, "magnetic_order": "ferromagnetic", "kind_of_order_is_decided_in_this_method": false}, "notes_on_the_results": {"notes": ["Within 1.5 eV of the Fermi level the density of states, per eV and atom and averaged over about 0.1 eV, is highest (3.71) at −0.40 eV. It stays above half of that from −1.03 to −0.23 eV. Within 1.5 eV of the Fermi level it is lowest (0.000) at the upper end of that range.", "The remaining notes are on the crystal's structure and ground state.", "The magnetic order is undecided, since the lowest states are too close to rank with confidence.", "The ground state's Fermi level lies less than 0.1 eV below a gap of about 7.5 eV, with 1 hole between them for every 15 atoms. The crystal's carriers and moments are those of holes in its anions' p bands. A functional without exact exchange spreads such holes too far, and so can a hybrid on the same symmetric structure. A real crystal would probably trap them, on single anions or in bonds between two, and not be a magnetic metal."]}, "run_times": {"this_property": ["Our DFT code, r²SCAN single point with density of states, 2 runs (15 atoms, 180 k-points, 1,152-point k-mesh for the density of states, spin-polarised): 70 s to 1.9 min each on 16 vCPUs (Intel Xeon).", "Of these, the runs added for the analysis of the shells (methods run: r²SCAN) used 19 vCPU-minutes.", "Of these, the runs added for the analysis of the Fermi level (methods run: r²SCAN) used 30 vCPU-minutes.", "A calculation may also rest on runs that weren't added for it."]}}